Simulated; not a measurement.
{"formula": "Fe2Mo3O8", "space_group": "P2_1", "property": "relaxed structure and ground state", "method": {"name": "PBE+U (U = 3.5 eV on Fe and 4.38 eV on Mo)", "program": "dft", "in_general": "The crystal is relaxed with density functional theory in a plane-wave PAW code, using PBE+U, with spin. That is PBE, a GGA functional, with Dudarev's U of 2.4 eV on V, 2.8 eV on Cr, 3.9 eV on Mn, 3.5 eV on Fe, 3.32 eV on Co, 6.2 eV on Ni, 4.38 eV on Mo and 6.2 eV on W. DFT starts from a learned potential's guess (PET-MAD or PET-OMat) where that lies near the starting structure, and from the starting structure too where the guess goes far. A few collinear magnetic orders are tried wherever a moment survives, and the relaxation keeps the starting symmetry unless such an order, or an order of the orbitals, lowers it. All this is at 0 K, for perfectly ordered crystals, without zero-point energy, spin–orbit coupling or long-range dispersion forces. Each U acts on the metal's d orbitals, made orthogonal to its neighbours' orbitals. The values are those that Wang et al. use (2021, Sci. Rep. 11, 15496), but we refitted V's, Cr's and Fe's to measured enthalpies, since theirs act on other orbitals and are too strong on these. With a U the d electrons can settle in several states. So where a magnetic ion's electrons have a choice of orbitals, or a magnet has little or no gap, the DFT code searches for the lowest state within the cell. Where its orbitals have less symmetry than the crystal, the atoms are free to follow.", "caveats": ["The reference energies of O₂, F₂, Cl₂ and each metal with a U, and most values of U, were fitted to measured formation enthalpies, which may have included this crystal's."]}, "structure": {"cell": {"a": 6.217, "b": 9.634, "c": 6.23, "beta": 119.23}, "sites": [["Fe", "2a", 0.1631, 0, 0.3376], ["Fe", "2a", 0.165, 0.3855, 0.3382], ["Mo", "2a", 0.1694, 0.1737, 0.8477], ["Mo", "2a", 0.3369, 0.6719, 0.154], ["Mo", "2a", 0.3405, 0.674, 0.6609], ["O", "2a", 0.0232, 0.5471, 0.0286], ["O", "2a", 0.0241, 0.549, 0.4674], ["O", "2a", 0.1657, 0.7897, 0.3242], ["O", "2a", 0.1705, 0.764, 0.8232], ["O", "2a", 0.3289, 0.2667, 0.178], ["O", "2a", 0.3312, 0.2635, 0.6774], ["O", "2a", 0.4651, 0.5488, 0.4686], ["O", "2a", 0.4969, 0.0635, 0.013]], "relaxed_in": "PBE+U (U = 3.5 eV on Fe and 4.38 eV on Mo)", "starting_structure": "a measured one from the Crystallography Open Database", "before_relaxation": {"space_group": "P6_3mc", "cell": {"a": 5.781, "c": 10.06}, "sites": [["Fe", "2b", "1/3", "2/3", 0], ["Fe", "2b", "1/3", "2/3", 0.4384], ["Mo", "6c", 0.146, 0.854, 0.7004], ["O", "2a", 0, 0, 0.0581], ["O", "2b", "1/3", "2/3", 0.8018], ["O", "6c", 0.1665, 0.8335, 0.3152], ["O", "6c", 0.4872, 0.5128, 0.5859]]}}, "values": {"volume_Å3_per_atom": 12.52, "density_g_per_cm3": 5.38, "formation_energy_eV_per_atom": -1.824, "band_gap_eV": 1.41, "least_direct_gap_eV": 1.42, "magnetic_order": "antiferromagnetic", "net_spin_moment_μB_per_formula_unit": 0.0, "largest_atomic_spin_moment_μB": 3.43}, "measured": ["The calculation began from the structure of COD 9007714 (Kanazawa and Sasaki, Acta Crystallographica C, 1986, doi:10.1107/S0108270186097500)."], "notes_on_the_results": {"notes": ["Relaxed Fe₂Mo₃O₈: space group P2_1, which is within 0.1 Å of space group Cmc2_1, 26 atoms in the primitive cell, 12.52 Å³ per atom, 5.38 g/cm³", "The crystal began in space group P6_3mc with 26 atoms in the primitive cell, and lost some of that symmetry.", "Neighbours: Fe1 has 4 O at 2.03 to 2.11 Å [FeO₄, with angles of 101 to 118°]. Fe2 has 6 O at 2.08 to 2.29 Å [FeO₆ octahedron, uneven bonds, angles 75 to 97°]. Mo1, Mo2 and Mo3 have 6 O at 1.98 to 2.16 Å [MoO₆ octahedron, angles 81 to 103°]. O1 has 2 Fe at 2.04 and 2.29 Å and 2 Mo at 2.09 and 2.10 Å. O2 and O7 have 2 Fe at 2.07 to 2.27 Å and 2 Mo at 2.09 to 2.11 Å. O3 has 1 Fe at 2.03 Å and 3 Mo (2 at 2.14 and 1 at 2.16 Å). O4, O5 and O6 have 2 Mo at 1.98 to 2.01 Å and 1 Fe at 2.08 to 2.19 Å. O8 has 3 Mo at 2.07 Å. The shortest Mo–Mo distance is 3.07 Å, Fe–Mo 3.29 Å and Fe–Fe 3.67 Å.", "DFT ends in this structure from the starting structure.", "Formation energy: −1.824 eV per atom, from Fe's fitted energy, Mo's fitted energy and O₂'s fitted energy.", "Magnetism: antiferromagnetic, with no net moment. Spins are parallel out to 3.09 Å, and opposed in all of the Mo1–Mo2 pairs at 3.14 Å and in all of the Mo2–Mo3 pairs at 3.15 Å. The moments within atomic spheres, whose radii are about 0.4 of each atom's shortest bond and so grow with it, are Fe1 ±3.32, Fe2 ±3.43, Mo2 ±1.13, Mo3 ±1.13, Mo1 ±1.13, O8 ±0.10, O6 ±0.07, O4 ±0.07, O2 ±0.05 μB.", "This is the lowest state found from 119 collinear starts. On the structure relaxed from parallel spins, rougher runs with fewer k-points give the states these energies in meV per Fe or Mo atom, by the share of pairs that are opposed: this order (all of Fe2–Mo3 at 3.27 Å, none of Fe2–Mo2 at 3.36 Å, none of Fe1–Mo3 at 3.52 Å, all of Fe1–Mo2 at 3.54 Å and all of Fe1–Mo3 at 3.57 Å), −6.9; all of Fe2–Mo3 at 3.27 Å, all of Fe2–Mo2 at 3.36 Å, none of Fe1–Mo3 at 3.52 Å, none of Fe1–Mo2 at 3.54 Å and all of Fe1–Mo3 at 3.57 Å, −6.2; none of Fe2–Mo3 at 3.27 Å, all of Fe2–Mo2 at 3.36 Å, all of Fe1–Mo3 at 3.52 Å, all of Fe1–Mo2 at 3.54 Å and all of Fe1–Mo3 at 3.57 Å, −5.2; parallel on Fe1, Fe2, Mo2 and Mo3 with Mo1, the smaller Mo2 and the smaller Mo3 opposed, 0. With each relaxed and with the full k-points, this state lies 13.0 meV per Fe or Mo atom below the state whose large Fe and Mo spins are parallel. The list leaves out further states, from −3.9 up.", "Occupations of the d shells' natural orbitals, out of 1 for each spin, with U = 3.5 eV on Fe and 4.38 eV on Mo: Fe1, majority 1.00 × 2, 0.99 × 3 and minority 0.99, 0.10, 0.08, 0.07, 0.04; Fe2, majority 1.00 × 3, 0.99 × 2 and minority 0.97, 0.13, 0.09, 0.03 × 2; Mo2, majority 0.98, 0.97, 0.38, 0.35, 0.31 and minority 0.33, 0.31, 0.20, 0.15, 0.14; Mo3, majority 0.98 × 2, 0.39, 0.35, 0.32 and minority 0.33, 0.31, 0.20, 0.15, 0.13. Other sites are left out.", "These electrons may settle in several states, and this is the lowest that a search found in this cell. Their orbitals have less symmetry than the starting structure, and the atoms were free to follow. A run that starts from free atoms' orbitals, with high parallel spins, ends instead in a metal. Before any relaxation, that lies 100 meV per atom above the lowest state that a search of the orbitals finds.", "Band gap (PBE+U): 1.41 eV, indirect. The least direct gap is 1.42 eV. That is in the zone of the magnetic cell, which is twice as large as the crystal's primitive cell and folds its bands."]}, "run_times": {"this_calculation": ["PBE+U single point, 3 runs (26 atoms, spin-polarised): from 58 s (48 k-points) to 8.0 min (75 k-points, light settings) on 4 vCPUs (AMD EPYC), summing to 10 min.", "PBE+U single point, 6 runs (26 atoms, spin-polarised): from 1.9 min (48 k-points) to 7.2 min (75 k-points, light settings) on 16 vCPUs (AMD EPYC), summing to 22 min.", "PBE+U single point (52 atoms, 54 k-points, spin-polarised, light settings): 14 min on 32 vCPUs (AMD EPYC).", "PBE+U search for the lowest filling of the orbitals, 7 runs (spin-polarised, light settings): from 99 s (52 atoms, 4 k-points) to 17 min (26 atoms, 18 k-points) on 4 vCPUs (AMD EPYC), summing to 52 min.", "PBE+U single point, 64 runs: from 14 s (26 atoms, 16 k-points, light settings) to 6.5 min (26 atoms, 108 k-points, spin-polarised, light settings) on 4 vCPUs, summing to 66 min.", "PBE+U single point, 110 runs (spin-polarised): from 14 s to 3.7 min (both of those: 52 atoms, 12 k-points, light settings) on 16 vCPUs, summing to 66 min.", "PBE+U single point, with its SCF unconverged, 2 runs (26 atoms, 48 k-points, spin-polarised): 3.9 to 6.6 min each on 4 vCPUs (AMD EPYC).", "PBE+U relaxation, 24 runs (spin-polarised): from 25 s (26 atoms, 32 k-points, 5 steps) to 8.8 min (52 atoms, 18 k-points, 13 steps) on 16 vCPUs, summing to 59 min.", "PBE+U single point with band energies, 3 runs (52 atoms, 60 k-points, spin-polarised): from 4.8 min (bands at 30 k-points) to 5.3 min (bands at 81 k-points) on 16 vCPUs, summing to 15 min.", "Together these used 60 vCPU-hours."]}}